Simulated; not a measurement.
{"formula": "LiIO3", "space_group": "P6_3", "property": "relaxed structure and ground state", "method": {"name": "RPBE", "program": "dft", "in_general": "The crystal is relaxed with density functional theory in a plane-wave PAW code, using RPBE, a GGA functional, with spin. DFT starts from a learned potential's guess (PET-MAD or PET-OMat) where that lies near the starting structure, and from the starting structure too where the guess goes far. A few collinear magnetic orders are tried wherever a moment survives, and the relaxation keeps the starting symmetry unless such an order lowers it. All this is at 0 K, for perfectly ordered crystals, without zero-point energy, spin–orbit coupling, a Hubbard U or long-range dispersion forces."}, "values": {"volume_Å3_per_atom": 16.04, "density_g_per_cm3": 3.76, "formation_energy_eV_per_atom": -0.787, "band_gap_eV": 4.03, "least_direct_gap_eV": 4.13, "magnetic_order": "none"}, "structure": {"cell": {"a": 5.723, "c": 5.656}, "sites": [["Li", "2a", 0, 0, 0], ["I", "2b", "1/3", "2/3", 0.0646], ["O", "6c", 0.1119, 0.7704, 0.2085]], "relaxed_in": "RPBE", "starting_structure": "a measured one from the Crystallography Open Database", "before_relaxation": {"space_group": "P6_3", "cell": {"a": 5.478, "c": 5.17}, "sites": [["Li", "2a", 0, 0, 0], ["I", "2b", "1/3", "2/3", 0.089], ["O", "6c", 0.094, 0.7515, 0.2542]]}}, "measured": ["Measured at an unlisted temperature: a = 5.478 Å and c = 5.170 Å (Acta Crystallographica 21, 841, 1966; COD 2310421). The relaxed volume is 19.4% larger. In the measured cell, the relaxed fractional coordinates put every atom within 0.17 Å of its measured place. One Li atom's nearest neighbours in the measured crystal include O at 2.11 Å, and in the relaxed one those two lie 2.39 Å apart."], "notes_on_the_results": {"notes": ["Relaxed LiIO₃: space group P6_3, 10 atoms in the primitive cell, 16.04 Å³ per atom, 3.76 g/cm³", "Neighbours: Li has 6 O (3 at 2.09 and 3 at 2.39 Å) [LiO₆ octahedron, uneven bonds, angles 78 to 95°]. I has 3 O at 1.84 Å [IO₃ trigonal pyramid]. O has 1 I at 1.84 Å and 2 Li at 2.09 and 2.39 Å. The shortest Li–Li distance is 2.83 Å.", "Formation energy: −0.787 eV per atom, from bcc Li (space group Im-3m), solid I₂ (space group Cmce) and O₂ molecules.", "Magnetism: no moments survive from a start with parallel spins.", "Band gap (RPBE): 4.03 eV, indirect, from a point near k = (0.19, 0.1, 0) to K. The least direct gap is 4.13 eV, at a point near k = (0.33, 0.33, 0.04). Here k is in the reciprocal axes of the conventional cell."]}, "run_times": {"this_calculation": ["RPBE single point, 2 runs (10 atoms): 5 s (7×7×7 k-mesh) and 9 s (5×5×5 k-mesh, spin-polarised) on 4 vCPUs (Intel Xeon).", "RPBE relaxation, 2 runs (10 atoms): 6 s (4×4×4 k-mesh, 2 steps) and 40 s (5×5×5 k-mesh, 13 steps) on 4 vCPUs (Intel Xeon).", "RPBE single point with band energies, 3 runs (10 atoms, 4×4×4 k-mesh): from 5 s (bands at 9 k-points) to 12 s (bands at 75 k-points) on 4 vCPUs (Intel Xeon), summing to 24 s.", "Together these used 5.6 vCPU-minutes."]}}